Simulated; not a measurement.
{"formula": "BaY2MnS5", "space_group": "I4/mcm", "property": "magnetic ordering temperature, exchange couplings and magnons", "method": {"name": "r²SCAN linear response, with a classical Monte Carlo", "program": "The DFT code and UppASD 6.0.2", "known_error": "On insulators it came within a fifth of the measured ordering temperature for 10 of 16 in our first test, but within a quarter for only 3 of 11 in a second, where it gave 0.5 to 5 times the measured one."}, "notes": ["The spins are turned slightly, with all the electrons free to relax, and the energy is mapped on E = −Σ J e·e over pairs of unit vectors, so a positive J favours parallel spins.", "The magnons are from linear spin-wave theory without anisotropy.", "The response is on a k-mesh of 75 points, with 192 empty bands and a smearing of 0.05 eV.", "The Curie–Weiss temperature is much rougher than an ordering temperature, and can have the wrong sign where couplings compete.", "A coupling's neighbours are the number of such pairs that an atom of its first site has, on average.", "With the same couplings, quantum spins S would have mean-field and Curie–Weiss temperatures (S + 1)/S times as large as these classical ones.", "For Cr, Mn, Fe and Ni, r²SCAN's couplings are about 1.1 to 1.7 times too strong (judging by Alaei et al., arXiv:2504.15764). Classical spins order too low, which partly hides that in the temperature.", "The remaining notes are on the crystal's structure and ground state.", "r²SCAN can choose the wrong magnetic order, or give one to a crystal that really has none."], "caution": "Some of these results are doubtful; see the notes after them.", "values": {"neel_temperature_K": 78, "mean_field_temperature_K": 108, "curie_weiss_temperature_K": -108, "model_keeps_the_order": true, "magnon_bandwidth_meV": 11, "fastest_magnon_speed_km_per_s": 8.7, "slowest_magnon_speed_km_per_s": 4.9, "mean_spins_with_what_they_induce_μB": {"Mn": 4.96}, "chief_couplings": [{"pair": "Mn–Mn", "distance_Å": 5.46, "neighbours": 4, "spins": "opposed", "J_meV": -3.13}, {"pair": "Mn–Mn", "distance_Å": 6.82, "neighbours": 2, "spins": "opposed", "J_meV": -6.92}, {"pair": "Mn–Mn", "distance_Å": 10.3, "neighbours": 8, "spins": "opposed", "J_meV": -0.35}]}, "structure": {"cell": {"a": 7.721, "c": 13.65}, "sites": [["Ba", "4a", 0, 0, 0.25], ["Y", "8h", 0.1621, 0.6621, 0], ["Mn", "4b", 0, 0.5, 0.25], ["S", "4c", 0, 0, 0], ["S", "16l", 0.1508, 0.6508, 0.3706]], "relaxed_in": "r²SCAN", "starting_structure": "a guess, made by putting other elements into another crystal's structure, and relaxing or resizing it with learned potentials"}, "ground_state": {"method": "r²SCAN", "program": "dft", "energy_above_hull_meV_per_atom": 78, "magnetic_order": "antiferromagnetic"}, "notes_on_the_results": {"notes": ["In this calculation it is an insulator.", "All of one atom's couplings add up to: Mn +28.0 meV. In such a sum each counts as positive where it favours this order. The model fades them out between 7 and 14 Å, and each sum is of the faded ones, though the chief couplings are given whole. In the model, parallel spins lie 28 meV per spin above this order, with the structure held.", "In the model this order is stable against every small turn, so no spiral, canting or other order lies lower.", "In our tests this response put near neighbours' couplings up to about 4 meV too far in favour of the order that it started from. With couplings as weak as these, that can decide whether the order is stable, and raise its temperature and its magnons' energies and speeds.", "The remaining notes are on the crystal's structure and ground state.", "Without a U, the gap in r²SCAN of a compound with moments on an open d shell can be several times too narrow."]}, "run_times": {"this_property": ["r²SCAN single point (18 atoms, 36 k-points, spin-polarised, light settings): 19 s on 4 vCPUs (AMD EPYC).", "r²SCAN single point with exchange couplings (18 atoms, 75 k-points, spin-polarised): 2.2 min on 16 vCPUs (AMD EPYC).", "UppASD, classical Heisenberg Monte Carlo temperature scan with the model's ground state and spin waves (2 spins and 64 couplings per cell, supercells of some thousands of spins): 27 s on 16 vCPUs (AMD EPYC).", "Together these used 44 vCPU-minutes."]}}